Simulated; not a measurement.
{"formula": "Y2Rh2Al", "space_group": "C2/c", "property": "relaxed structure and formation energy", "method": {"name": "r²SCAN", "program": "dft", "known_error": "On alloys and other crystals with few anions or none in our tests, it missed measured formation enthalpies by 0.05 eV per atom and volumes by 1.5% on average. Its competing phases and elements may have used any of our builds. Put on one zero, their energies agreed within 0.13 meV per atom in nine of ten, but about one magnetic run in fifty ended in another state."}, "notes": ["A learned potential took the relaxation's first steps, and DFT finished it. No distortion of lower symmetry was looked for, except any that an order of spins or orbitals brings, so the crystal may be unstable against one.", "The hull is built from a list of measured and predicted phases of these elements, in the same method. Most of those were relaxed by a learned potential and then loosely by DFT, which in a few left the potential's cell as it was.", "In our tests the cohesive energies of 22 transition metals missed by 0.4 eV per atom on average, and a compound carries its elements' errors in proportion.", "The states at the Fermi level are averaged over about 0.1 eV.", "The formation energy is relative to hcp Y (ferromagnetic in r²SCAN, unlike the real metal; the moments lower that metal by about 40 meV per Y atom), fcc Rh and fcc Al."], "values": {"formation_energy_eV_per_atom": -0.932, "energy_above_hull_meV_per_atom": 11, "cohesive_energy_eV_per_atom": 5.47, "band_gap_eV": 0.0, "states_at_fermi_level_per_eV_per_atom": 0.5, "unenhanced_sommerfeld_coefficient_mJ_per_K2_per_mol_of_atoms": 1.18, "density_g_per_cm3": 6.76, "volume_Å3_per_atom": 20.16, "magnetic_order": "none", "dimensions_of_bonding": 3, "is_polar": false, "nearest_neighbours_Å": {"Rh–Al": 2.51, "Y–Rh": 2.89}, "neighbours": {"Y": "6 Rh at 2.89 to 3.17 Å, 4 Al at 3.22 to 3.46 Å and 5 Y at 3.54 to 3.66 Å", "Rh": "2 Al at 2.51 and 2.52 Å, 2 Rh at 2.72 and 3.03 Å and 6 Y at 2.89 to 3.17 Å", "Al": "4 Rh (2 at 2.51 and 2 at 2.52 Å) and 8 Y at 3.22 to 3.46 Å [distorted icosahedron]"}, "lowest_mixture_of_other_formulas": [{"formula": "YRhAl", "space_group": "Pnma", "share_of_atoms": 0.6, "formation_energy_eV_per_atom": -0.956, "structure_is_by_analogy": true}, {"formula": "YRh", "space_group": "Pm-3m", "share_of_atoms": 0.4, "formation_energy_eV_per_atom": -0.874, "structure_is_from": "the Materials Project"}], "energy_above_that_mixture_meV_per_atom": -9}, "structure": {"cell": {"a": 10.107, "b": 5.465, "c": 7.528, "beta": 104.1}, "sites": [["Y", "8f", 0.1472, 0.145, 0.1492], ["Rh", "8f", 0.1313, 0.3629, 0.5064], ["Al", "4e", 0, 0.6299, 0.25]], "relaxed_in": "r²SCAN", "before_relaxation": {"source": "a calculated one from the Alexandria database", "space_group": "C2/c", "cell": {"a": 10.157, "b": 5.492, "c": 7.572, "beta": 104.32}, "sites": [["Y", "8f", 0.1473, 0.1429, 0.1489], ["Rh", "8f", 0.1311, 0.3632, 0.5064], ["Al", "4e", 0, 0.632, 0.25]]}}, "notes_on_the_results": {"notes": ["The crystal lies 11 meV per atom above another structure of this formula, one from Alexandria in space group Immm. That structure has a formation energy of −0.943 eV per atom and 20.1 Å³ per atom, and is listed with 5 atoms in its primitive cell. On its own mesh of k-points, that structure's gap is zero in r²SCAN.", "No lower state came from starting with parallel or opposed spins."]}, "run_times": {"relaxation_and_ground_state": ["The learned potential PET-MAD, first guess at the structure, which DFT may not use (10 atoms): 17 s on 4 vCPUs (AMD EPYC).", "r²SCAN single point, 3 runs (10 atoms): from 13 s (192 k-points, light settings) to 17 s (48 k-points, spin-polarised) on 4 vCPUs (AMD EPYC), summing to 45 s.", "r²SCAN single point, 9 runs: from 9 s (10 atoms, 192 k-points, spin-polarised, light settings) to 32 s (20 atoms, 120 k-points, spin-polarised, light settings) on 16 vCPUs (AMD EPYC), summing to 2.3 min.", "r²SCAN relaxation (10 atoms, 200 k-points, 5 steps): 13 s on 16 vCPUs (AMD EPYC).", "r²SCAN single point with band energies (10 atoms, 240 k-points, bands at 320 k-points): 14 s on 16 vCPUs (AMD EPYC).", "Together these used 48 vCPU-minutes."]}}